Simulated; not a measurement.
{"formula": "Pd2Te3", "space_group": "Cmcm", "property": "Bader charges", "method": {"name": "r²SCAN+rVV10, with Bader's analysis of the density", "program": "our DFT code", "known_error": "In our tests on over 100 crystals, our DFT code's and VASP's mean charges of an element differed by 0.01 e in the median, and by about 0.3 e at most, in perchlorates, where our DFT code's match a calculation with all the electrons."}, "notes": ["A Bader charge is not an oxidation state: in a salt it's usually smaller, and in an alloy it also counts how the atoms share the space.", "Our own script averages the atoms' charges, and gives any maximum of the density on a bond between two like atoms of a non-metal or metalloid to those atoms.", "The values leave out spin–orbit coupling.", "The remaining notes are on the crystal's structure and ground state.", "Without spin–orbit coupling, a narrow gap in r²SCAN+rVV10 of a compound of Sb, Te, Hg or Tl can be too wide as well as too narrow."], "caution": "The crystal's structure or ground state is in some doubt; see the notes after the results.", "structure": {"cell": {"a": 6.662, "b": 14.111, "c": 5.953}, "sites": [["Pd", "8d", 0.25, 0.25, 0], ["Te", "4c", 0, 0.1466, 0.25], ["Te", "8g", 0.207, 0.4009, 0.25]], "relaxed_in": "r²SCAN+rVV10", "starting_structure": "a calculated one from the Open Quantum Materials Database"}, "values": {"mean_charges_e": {"Pd": -0.12, "Te": 0.08}, "mean_basin_volumes_Å3": {"Pd": 20.9, "Te": 32.6}}, "ground_state": {"method": "r²SCAN+rVV10", "program": "our DFT code", "energy_above_hull_meV_per_atom": 89, "magnetic_order": "none"}, "notes_on_the_results": {"notes": ["The remaining notes are on the crystal's structure and ground state.", "Another structure of this formula, one from OQMD in space group P-3m1, lies 77 meV per atom below the crystal."]}, "run_times": {"this_property": ["Our DFT code, r²SCAN+rVV10 single point with Bader charges (10 atoms, 160 k-points): 52 s on 4 vCPUs (Intel Xeon)."]}}